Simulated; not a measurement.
{"formula": "FeAs2O7", "space_group": "C2", "property": "relaxed structure and formation energy", "method": {"name": "r²SCAN+U (U = 2.5 eV on Fe)", "program": "dft", "known_error": "On oxides and halides with a U in our tests, it missed measured formation enthalpies by 0.03 eV per atom and volumes by 1% on average. Its competing phases and elements may have used any of our builds. Put on one zero, their energies agreed within 0.13 meV per atom in nine of ten, but about one magnetic run in fifty ended in another state."}, "notes": ["A learned potential took the relaxation's first steps, and DFT finished it. No distortion of lower symmetry was looked for, except any that an order of spins or orbitals brings, so the crystal may be unstable against one.", "The hull is built from a list of measured and predicted phases of these elements, in the same method. Most of those were relaxed by a learned potential and then loosely by DFT, which in a few left the potential's cell as it was.", "The energies of the metals with a U, and of O₂, F₂ and Cl₂, each have a shift that is fitted to measured formation enthalpies.", "The states at the Fermi level are averaged over about 0.1 eV.", "A label such as O1 counts that element's sites, in the structure's order.", "The formation energy is relative to Fe's fitted energy, black As (not its usual form) and O₂'s fitted energy.", "Our list of phases has no other structure of this formula, so none was compared.", "The relaxed crystal is itself among the listed phases, one from the Materials Project.", "r²SCAN+U can choose the wrong magnetic order, or give one to a crystal that really has none."], "caution": "Some of these results are doubtful; see the notes after them.", "structure": {"cell": {"a": 6.651, "b": 8.015, "c": 4.711, "beta": 102.81}, "sites": [["Fe", "2a", 0, 0, 0], ["As", "4c", 0.2106, 0.3533, 0.4066], ["O", "2b", 0, 0.4515, 0.5], ["O", "4c", 0.1114, 0.8259, 0.2823], ["O", "4c", 0.1405, 0.1638, 0.2783], ["O", "4c", 0.2426, 0.9906, 0.8434]], "relaxed_in": "r²SCAN+U (U = 2.5 eV on Fe)", "before_relaxation": {"source": "a calculated one from the Alexandria database", "space_group": "C2", "cell": {"a": 6.858, "b": 8.238, "c": 4.823, "beta": 103.45}, "sites": [["Fe", "2a", 0, 0, 0], ["As", "4c", 0.2065, 0.3516, 0.404], ["O", "2b", 0, 0.4501, 0.5], ["O", "4c", 0.1126, 0.8262, 0.2872], ["O", "4c", 0.1355, 0.1628, 0.2796], ["O", "4c", 0.2472, 0.9828, 0.8483]]}}, "values": {"formation_energy_eV_per_atom": -1.267, "energy_above_hull_meV_per_atom": 119, "band_gap_eV": 0.0, "states_at_fermi_level_per_eV_per_atom": 0.17, "unenhanced_sommerfeld_coefficient_mJ_per_K2_per_mol_of_atoms": 0.41, "density_g_per_cm3": 4.31, "volume_Å3_per_atom": 12.24, "magnetic_order": "ferromagnetic", "kind_of_order_is_decided_in_this_method": true, "net_moment_μB_per_formula_unit": 4.0, "dimensions_of_bonding": 3, "is_polar": true, "nearest_neighbours_Å": {"As–O": 1.66, "Fe–O": 1.92}, "neighbours": {"Fe": "6 O (2 at 1.92, 2 at 1.94 and 2 at 1.96 Å) [FeO₆ octahedron, angles 86 to 95°]", "As": "4 O at 1.66 to 1.75 Å [AsO₄ tetrahedron, angles 99 to 119°]", "O1": "2 As at 1.75 Å (126° apart)", "O2": "1 As at 1.68 Å and 1 Fe at 1.96 Å (As–O–Fe 126°)", "O3": "1 As at 1.66 Å and 1 Fe at 1.94 Å (As–O–Fe 157°)", "O4": "1 As at 1.69 Å and 1 Fe at 1.92 Å (As–O–Fe 126°)"}, "lowest_mixture_of_other_formulas": [{"formula": "FeAsO4", "space_group": "Pbcn", "share_of_atoms": 0.6, "formation_energy_eV_per_atom": -1.542, "structure_is_from": "our own calculations"}, {"formula": "As2O5", "space_group": "P2_12_12_1", "share_of_atoms": 0.35, "formation_energy_eV_per_atom": -1.315, "structure_is_from": "the Materials Project"}, {"formula": "O2", "share_of_atoms": 0.05}], "energy_above_that_mixture_meV_per_atom": 119}, "notes_on_the_results": {"notes": ["Through its 6 O, Fe shares corners with 6 As. Through its 4 O, As shares corners with 3 Fe and 1 As (As–O–As 126°).", "The FeAsO₄ in the mixture lies 3 meV per atom below a measured form, which is in space group P2_1/c (COD 1544550).", "Occupations of the d shells' natural orbitals, out of 1 for each spin, with U = 2.5 eV on Fe: Fe, majority 0.99 × 3, 0.94, 0.85 and minority 0.29, 0.26, 0.14 × 2, 0.10.", "The electrons with a U may settle in several states, and this is the lowest that a search found in this cell.", "It has no gap, as the valence and conduction bands overlap, by at least 0.65 eV.", "The crystal comes out as a metal with its U, which suits insulators: a U favours moments, and an order of charges or orbitals that would open a gap can be missed."]}, "run_times": {"relaxation_and_ground_state": ["The learned potential PET-OMat, first guess at the structure, which DFT may not use (10 atoms): 9 s on 4 vCPUs (AMD EPYC).", "r²SCAN+U single point, 9 runs (10 atoms): from 9 s (75 k-points, spin-polarised) to 27 s (240 k-points, spin-polarised, light settings) on 4 vCPUs, summing to 2.7 min.", "r²SCAN+U single point, 11 runs (spin-polarised): from 12 s (10 atoms, 250 k-points, light settings) to 35 s (10 atoms, 768 k-points) on 16 vCPUs (AMD EPYC), summing to 3.7 min.", "r²SCAN+U search for the lowest filling of the orbitals, 3 runs (10 atoms, spin-polarised, light settings): from 9 s (3×3×3 k-mesh) to 10 s (24 k-points) on 4 vCPUs (AMD EPYC), summing to 29 s.", "r²SCAN+U relaxation, 5 runs (spin-polarised): from 20 s (10 atoms, 160 k-points, 8 steps) to 71 s (20 atoms, 144 k-points, 8 steps) on 16 vCPUs (AMD EPYC), summing to 3.9 min.", "r²SCAN+U single point with band energies, 4 runs (10 atoms, 768 k-points, spin-polarised): from 27 s (bands at 11 k-points) to 52 s (bands at 529 k-points) on 16 vCPUs, summing to 2.4 min.", "Together these used 2.9 vCPU-hours."]}}